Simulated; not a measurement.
{"formula": "La2MgPd3As4", "space_group": "P-4m2", "property": "relaxed structure and formation energy", "method": {"name": "r²SCAN", "program": "dft", "known_error": "On compounds other than oxides and halides in our tests, it missed measured formation enthalpies by 0.06 eV per atom and volumes by 1.6% on average. Its competing phases and elements may have used any of our builds. Put on one zero, their energies agreed within 0.13 meV per atom in nine of ten, but about one magnetic run in fifty ended in another state."}, "notes": ["A learned potential took the relaxation's first steps, and DFT finished it. No distortion of lower symmetry was looked for, except any that an order of spins or orbitals brings, so the crystal may be unstable against one.", "The hull is built from a list of measured and predicted phases of these elements, in the same method. Most of those were relaxed by a learned potential and then loosely by DFT, which in a few left the potential's cell as it was.", "In our tests the cohesive energies of 22 transition metals missed by 0.4 eV per atom on average, and a compound carries its elements' errors in proportion.", "The states at the Fermi level are averaged over about 0.1 eV.", "A label such as Pd1 counts that element's sites, in the structure's order.", "Our list of phases has no other structure of this formula, so none was compared."], "structure": {"cell": {"a": 4.395, "c": 10.523}, "sites": [["La", "2g", 0, 0.5, 0.2644], ["Mg", "1a", 0, 0, 0], ["Pd", "1b", 0.5, 0.5, 0], ["Pd", "2g", 0, 0.5, 0.6182], ["As", "1c", 0.5, 0.5, 0.5], ["As", "1d", 0, 0, 0.5], ["As", "2g", 0, 0.5, 0.8565]], "relaxed_in": "r²SCAN", "before_relaxation": {"source": "a calculated one from the Alexandria database", "space_group": "P-4m2", "cell": {"a": 4.425, "c": 10.542}, "sites": [["La", "2g", 0, 0.5, 0.2648], ["Mg", "1a", 0, 0, 0], ["Pd", "1b", 0.5, 0.5, 0], ["Pd", "2g", 0, 0.5, 0.6184], ["As", "1c", 0.5, 0.5, 0.5], ["As", "1d", 0, 0, 0.5], ["As", "2g", 0, 0.5, 0.8563]]}}, "values": {"formation_energy_eV_per_atom": -1.009, "energy_above_hull_meV_per_atom": 61, "cohesive_energy_eV_per_atom": 4.34, "band_gap_eV": 0.0, "states_at_fermi_level_per_eV_per_atom": 0.38, "unenhanced_sommerfeld_coefficient_mJ_per_K2_per_mol_of_atoms": 0.89, "density_g_per_cm3": 7.52, "volume_Å3_per_atom": 20.33, "magnetic_order": "none", "dimensions_of_bonding": 3, "is_polar": false, "nearest_neighbours_Å": {"Pd–As": 2.51, "Mg–As": 2.67, "La–As": 3.31}, "neighbours": {"La": "8 As (4 at 3.31 and 4 at 3.36 Å), 6 Pd (4 at 3.34 and 2 at 3.55 Å) and 2 Mg at 3.55 Å", "Mg": "4 As at 2.67 Å, 4 Pd at 3.11 Å and 4 La at 3.55 Å [MgAs₄ tetrahedron]", "Pd1": "4 As at 2.67 Å, 4 Mg at 3.11 Å and 4 La at 3.55 Å [PdAs₄ tetrahedron]", "Pd2": "5 As (1 at 2.51 and 4 at 2.53 Å) and 4 La at 3.34 Å [distorted PdAs₅ square pyramid]", "As1 and As2": "4 Pd at 2.53 Å and 4 La at 3.31 Å", "As3": "3 Pd (1 at 2.51 and 2 at 2.67 Å), 2 Mg at 2.67 Å and 4 La at 3.36 Å"}, "shortest_distances_of_other_pairs_Å": {"Pd–Pd": 3.98}, "lowest_mixture_of_other_formulas": [{"formula": "LaPd2As2", "space_group": "P4/nmm", "share_of_atoms": 0.667, "formation_energy_eV_per_atom": -1.013, "structure_is_by_analogy": true}, {"formula": "Mg3As2", "space_group": "Ia-3", "share_of_atoms": 0.167, "formation_energy_eV_per_atom": -0.794, "structure_is_from": "the Materials Project"}, {"formula": "LaPdAs", "space_group": "P6_3/mmc", "share_of_atoms": 0.1, "formation_energy_eV_per_atom": -1.398, "structure_is_from": "the Materials Project"}, {"formula": "LaAs", "space_group": "Fm-3m", "share_of_atoms": 0.067, "formation_energy_eV_per_atom": -1.838, "structure_is_from": "the Materials Project"}], "energy_above_that_mixture_meV_per_atom": 61}, "notes_on_the_results": {"notes": ["Through its 8 As, La shares faces with 4 La and 5 Pd, edges with 4 La, 2 Mg and 2 Pd, and corners with 4 La, 4 Mg and 8 Pd. Through its 4 As, Mg shares edges with 4 La and 4 Pd, and corners with 8 La, 4 Mg (Mg–As–Mg 111°) and 4 Pd. Through its 4 As, Pd1 shares edges with 4 La and 4 Mg, and corners with 8 La and 8 Pd (Pd–As–Pd 111 to 124°). Through its 5 As, Pd2 shares faces with 5 La, edges with 4 Pd, and corners with 4 La, 2 Mg and 6 Pd (Pd–As–Pd 121 to 124°).", "The formation energy is relative to double hcp La, hcp Mg, fcc Pd (ferromagnetic in r²SCAN, unlike the real metal; the moments lower that metal by about 10 meV per Pd atom) and black As (not its usual form).", "No lower state came from starting with parallel or opposed spins."]}, "run_times": {"relaxation_and_ground_state": ["The learned potential PET-MAD, first guess at the structure, which DFT may not use (10 atoms): 14 s on 4 vCPUs (AMD EPYC).", "r²SCAN single point, 8 runs (10 atoms): from 11 s (196 k-points, light settings) to 33 s (192 k-points, spin-polarised, light settings) on 4 vCPUs (AMD EPYC), summing to 2.9 min.", "r²SCAN single point, 4 runs (20 atoms, spin-polarised, light settings): from 21 s (98 k-points) to 28 s (96 k-points) on 16 vCPUs (AMD EPYC), summing to 94 s.", "r²SCAN relaxation (10 atoms, 196 k-points, 6 steps): 14 s on 16 vCPUs (AMD EPYC).", "r²SCAN single point with band energies (10 atoms, 256 k-points, bands at 121 k-points): 14 s on 16 vCPUs (AMD EPYC).", "Together these used 45 vCPU-minutes."]}}